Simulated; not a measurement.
{"formula": "Bi2SiO5", "space_group": "Cmc2_1", "property": "Seebeck coefficient against doping and temperature", "of": {"carriers": "electrons"}, "method": {"name": "Boltzmann equation at a constant relaxation time, on r²SCAN's bands with spin–orbit coupling", "program": "The DFT code and BoltzTraP2 26.3.1", "known_error": "In our only tests with gaps over 1 eV in r²SCAN, on three oxides and TiCoSb, whose gaps reach 2.2 eV, it fell short of all 14 measured coefficients, typically by a third."}, "notes": ["BoltzTraP2 interpolated the bands from 195 k-points that symmetry leaves distinct, and misses further points near the edges by about 1 meV.", "Each mass is that of one parabolic band with as many electrons and the same conductivity or Seebeck coefficient.", "The values without an axis are for grains of all orientations side by side.", "While one sign of carrier conducts, the coefficient depends on how the relaxation time changes with energy, and not on its length. The second set of values has scattering in proportion to the density of states, which in doped crystals missed measurements by more, nearly always falling short, and sometimes had the wrong sign.", "The highest power factor is sought among the dopings of 10¹⁷ to 10²¹ per cm³ that give the coefficient the carriers' own sign, and leave the Fermi level within 0.5 eV of the gap.", "Doping only moves the Fermi level in the static crystal's bands, which is crude at 10²¹ per cm³. Phonon drag and polarons are left out, and whether the crystal can be so doped or so heated isn't calculated.", "The remaining notes are on the crystal's structure and ground state.", "With spin–orbit coupling a gap in r²SCAN is usually too narrow, so it needn't be nearer the real one than the gap without."], "structure": {"cell": {"a": 15.232, "b": 5.491, "c": 5.341}, "sites": [["Bi", "8b", 0.1654, 0.2186, 0], ["Si", "4a", 0, 0.3224, 0.4383], ["O", "4a", 0, 0.4777, 0.7037], ["O", "8b", 0.0909, 0.1742, 0.418], ["O", "8b", 0.2512, 0.4865, 0.2249]], "relaxed_in": "r²SCAN", "starting_structure": "a calculated one from the Materials Project"}, "values": {"net_doping_per_cm3": [1e+18, 1e+19, 1e+20, 1e+21], "seebeck_coefficient_microvolt_per_K": {"300 K": [-492, -295, -116, -18], "600 K": [-571, -373, -182, -35], "900 K": [-615, -417, -222, -54]}, "seebeck_coefficient_with_scattering_by_density_of_states_microvolt_per_K": {"300 K": [-454, -259, -88, -9], "600 K": [-535, -338, -151, -16], "900 K": [-581, -383, -191, -23]}, "seebeck_coefficient_by_axis_microvolt_per_K": {"a": {"300 K": [-504, -306, -116, -15], "600 K": [-562, -364, -165, -41], "900 K": [-597, -399, -201, -79]}, "b": {"300 K": [-492, -295, -117, -18], "600 K": [-572, -375, -184, -36], "900 K": [-616, -418, -223, -53]}, "c": {"300 K": [-490, -293, -115, -17], "600 K": [-571, -374, -183, -35], "900 K": [-615, -417, -222, -53]}}, "conductivity_over_relaxation_time_1e18_per_ohm_m_s": {"300 K": [0.038, 0.38, 3.8, 30], "600 K": [0.038, 0.38, 3.7, 30], "900 K": [0.036, 0.36, 3.6, 28]}, "conductivity_over_relaxation_time_by_axis_1e18_per_ohm_m_s": {"a": {"300 K": [0.0067, 0.068, 0.74, 3.3], "600 K": [0.0068, 0.068, 0.66, 3.4], "900 K": [0.0061, 0.061, 0.58, 3.6]}, "b": {"300 K": [0.054, 0.54, 5.4, 44], "600 K": [0.053, 0.53, 5.3, 43], "900 K": [0.052, 0.52, 5.1, 41]}, "c": {"300 K": [0.055, 0.54, 5.4, 44], "600 K": [0.053, 0.53, 5.2, 43], "900 K": [0.051, 0.51, 5.0, 40]}}, "fermi_level_above_the_conduction_band_bottom_eV": {"300 K": [-0.08, -0.02, 0.07, 0.39], "600 K": [-0.22, -0.1, 0.04, 0.39], "900 K": [-0.38, -0.19, 0.0, 0.38]}, "conductivity_mass_in_electron_masses": {"300 K": [0.73, 0.73, 0.73, 0.92], "600 K": [0.75, 0.75, 0.76, 0.95], "900 K": [0.78, 0.78, 0.79, 0.99]}, "seebeck_mass_in_electron_masses": {"300 K": [0.99, 0.98, 0.93, 0.58], "600 K": [0.91, 0.91, 0.88, 0.59], "900 K": [0.85, 0.85, 0.83, 0.61]}, "highest_power_factor_over_relaxation_time_1e10_W_per_m_K2_s": {"300 K": 5.3, "600 K": 13, "900 K": 19}, "doping_at_that_power_factor_per_cm3": {"300 K": 7e+19, "600 K": 1e+20, "900 K": 2e+20}, "seebeck_coefficient_at_that_power_factor_microvolt_per_K": {"300 K": -145, "600 K": -156, "900 K": -163}, "gap_of_these_bands_eV": 2.96}, "ground_state": {"method": "r²SCAN", "program": "dft", "energy_above_hull_meV_per_atom": 11, "magnetic_order": "none"}, "notes_on_the_results": {"notes": ["The bands have a gap of 2.96 eV, against a gap of 3.31 eV without spin–orbit coupling.", "Within 0.3 eV of their bottom, the conduction bands have minima at a point near k = (0.75, 0, 0) (one valley, with one spin) and at the zone-boundary point k = (1, 0, 0) (one valley, with one spin, 0.01 eV higher). Here k is in the reciprocal axes of the conventional cell. Valleys with a barrier of under 15 meV between them count as one. Where the coupling parts the spins, a valley that is named for a point may lie beside it.", "The remaining notes are on the crystal's structure and ground state.", "Without spin–orbit coupling, a wide gap in r²SCAN of an oxide of Bi is typically within about 10% of the measured edge of absorption."]}, "run_times": {"this_property": ["r²SCAN+SOC single point with band energies, 3 runs (16 atoms, 36 k-points): from 83 s (bands at 42 k-points) to 2.7 min (bands at 100 k-points) on 16 vCPUs (AMD EPYC), summing to 6.7 min.", "BoltzTraP2, band interpolation and Boltzmann transport (16 atoms, 22 bands, 195 irreducible k-points): 9 s on 4 vCPUs (AMD EPYC).", "BoltzTraP2, band interpolation and search for valleys (16 atoms, 22 bands, 195 irreducible k-points): 3 s on 4 vCPUs (AMD EPYC).", "Together these used 1.8 vCPU-hours."]}}